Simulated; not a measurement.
{"formula": "Tl2MnF6", "space_group": "Fm-3m", "property": "magnetic ground state among collinear orders", "method": {"name": "r²SCAN+U (U = 1.7 eV on Mn)", "program": "dft", "known_error": "On oxides and halides with a U in our tests, it told rightly whether a magnet has a net moment or is an antiferromagnet in 158 of 184, missed measured ordered moments by 0.3 μB on average, and gave an order to 10 of 11 that really have none. Its competing phases and elements may have used any of our builds. Put on one zero, their energies agreed within 0.13 meV per atom in nine of ten, but about one magnetic run in fifty ended in another state."}, "notes": ["The moments are spins alone, and a site's is that within a sphere whose radius is about 0.4 of its atom's shortest bond.", "The values with spin–orbit coupling rest on a further run, with no atom moved and the spins started along c. All the others leave it out.", "In our tests on five chlorides and bromides, the gap in r²SCAN with a U was up to 1.5 eV too narrow. We have tested no fluoride, whose gap may be several eV too narrow."], "caution": "Some of these results are doubtful; see the notes after them.", "structure": {"cell": {"a": 8.488}, "sites": [["Tl", "8c", 0.25, 0.25, 0.25], ["Mn", "4a", 0, 0, 0], ["F", "24e", 0.2137, 0, 0]], "relaxed_in": "r²SCAN+U (U = 1.7 eV on Mn)", "starting_structure": "a calculated one, made by putting other elements into a structure from the Materials Project or the Crystallography Open Database and relaxing it with the learned potential PET-OMat"}, "values": {"magnetic_order": "antiferromagnetic", "kind_of_order_is_decided_in_this_method": true, "net_moment_μB_per_formula_unit": 0.0, "site_moments_μB": {"Mn": [2.49, -2.49]}, "with_spin_orbit": {"sizes_of_spin_moments_μB": {"Mn": 2.49}}, "without_it_on_the_same_k_points": {"sizes_of_spin_moments_μB": {"Mn": 2.49}}, "list_of_orders": [{"order": "the ground state's order (spins opposed in 2/3 of the Mn–Mn pairs at 6.00 Å)", "energy_meV_per_magnetic_atom": -0.6}, {"order": "spins opposed in half of the Mn–Mn pairs at 6.00 Å", "energy_meV_per_magnetic_atom": -0.4}, {"order": "parallel spins", "energy_meV_per_magnetic_atom": 0}, {"order": "no moments", "energy_meV_per_magnetic_atom": 3741}]}, "ground_state": {"method": "r²SCAN+U", "program": "dft", "energy_above_hull_meV_per_atom": 6}, "notes_on_the_results": {"notes": ["By their coarse meshes of k-points, the list's energies can be several meV off.", "The lowest orders that were compared lie within 1 meV per magnetic atom of each other, so in this method the crystal would order only below about 10 K, if at all, unless other pairs of spins couple more strongly.", "The crystal lies 6 meV per atom above another structure of this formula, one from our own calculations in space group P-3m1.", "Spins are opposed in 2/3 of the Mn–Mn pairs at 6.00 Å and in none at 8.49 Å. The spins form alternating (100) layers, 4.2 Å apart. With its spins parallel, the net moment is 3.00 μB per formula unit, which counts the spin outside the spheres too.", "This is the lowest state found from four collinear starts. The list's distances and energies, per Mn, are from rougher runs with fewer k-points, on the structure relaxed from parallel spins. With the full k-points, and relaxed only where that promised a gain, this state lies 0.6 meV per Mn below parallel spins. Relaxing this order promised next to no gain, so its structure is the one to which the parallel start relaxed. In the list, the state at +3741 is a metal."]}}